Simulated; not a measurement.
{"material": "amorphous Si₇₂B₂₈ oxynitride with 51% N", "nominal_atomic_percent": {"B": 11.28, "N": 30.45, "O": 29.26, "Si": 29.01}, "how_its_cells_were_made": "The learned potential PET-MAD-S 1.6 cooled 6 melts of about 101 atoms (starting temperature 3800 to 4400 K) at 110 to 120 K/ps, with its pressure corrected to DFT's, to 45% of their starting temperature, and then to 300 K in a few ps. VASP, in r²SCAN+rVV10 without spin, then relaxed each glass's atoms and volume at 0 K. Springs kept the hot anions from pairing. So fast a quench leaves more disorder than a real glass has, and the composition may really crystallise or unmix.", "cell": "Number 2 of 6. One cell's values scatter about the glass's.", "atoms_in_the_cell": {"B": 12, "N": 30, "O": 29, "Si": 28}, "structure": {"method": "A learned potential's quench, last relaxed in r²SCAN+rVV10 by our DFT code.", "cubic_cell_side_angstrom": 10.497, "positions_angstrom": {"B": [[0.65, 4.15, 5.16], [3.13, 0.47, 5.95], [9.38, 0.78, 1.25], [7.7, 4.52, 2.9], [0.94, 2.47, 3.58], [9.33, 4.58, 6.89], [1.04, 5.46, 10.47], [2.03, 2.62, 6.28], [7.59, 3.58, 0.63], [5.65, 5.74, 10.4], [1.96, 8.81, 9.51], [7.51, 2.11, 2.38]], "N": [[6.83, 8.72, 0.31], [6.06, 2.14, 2.81], [5.39, 0.8, 0.16], [5.33, 9.66, 2.48], [8.04, 3.44, 2.04], [4.66, 4.99, 9.65], [7.57, 5.94, 2.53], [0.16, 7.71, 7.01], [3.74, 3.01, 1.12], [4.62, 8.09, 6.41], [6.35, 2.19, 5.72], [2.48, 9.85, 6.61], [8.02, 8.71, 3.11], [8.91, 5.58, 7.84], [4.17, 0.31, 4.86], [6.57, 4.11, 7.89], [1.0, 9.7, 8.93], [5.03, 5.73, 1.33], [9.93, 1.86, 0.55], [2.04, 3.84, 5.51], [6.82, 10.12, 4.64], [3.2, 8.54, 3.79], [8.13, 0.86, 2.11], [5.63, 7.33, 3.89], [10.17, 10.08, 0.88], [10.31, 5.04, 5.94], [8.89, 3.12, 7.04], [6.93, 6.18, 9.92], [8.4, 3.98, 10.07], [9.28, 7.38, 1.12]], "O": [[9.43, 6.88, 4.27], [2.36, 5.46, 0.39], [1.45, 2.6, 2.35], [1.62, 8.3, 0.23], [10.39, 10.38, 6.44], [4.54, 2.46, 8.66], [1.21, 1.34, 4.35], [4.51, 3.72, 4.4], [3.13, 8.44, 8.85], [0.61, 9.38, 4.21], [3.08, 0.55, 2.27], [7.15, 4.22, 4.15], [0.83, 7.78, 2.4], [3.12, 1.79, 6.34], [0.89, 2.22, 6.85], [1.88, 1.19, 0.01], [0.6, 6.22, 9.4], [3.64, 6.01, 4.82], [4.8, 10.34, 8.02], [1.38, 6.93, 4.79], [8.95, 7.86, 9.15], [0.28, 3.41, 9.01], [6.31, 3.2, 0.37], [9.24, 0.7, 4.36], [9.9, 1.04, 8.71], [0.25, 4.63, 0.72], [0.12, 3.46, 4.1], [4.09, 4.49, 6.98], [6.88, 1.42, 8.21]], "Si": [[5.74, 0.69, 5.26], [10.19, 2.38, 7.9], [3.85, 10.05, 3.29], [5.4, 1.09, 8.88], [2.48, 1.8, 1.38], [3.75, 4.7, 0.58], [3.57, 4.56, 5.46], [4.19, 7.53, 4.93], [10.48, 6.72, 5.55], [8.18, 10.35, 3.54], [0.17, 0.23, 4.91], [5.94, 6.32, 2.59], [5.97, 3.1, 4.27], [4.92, 4.02, 8.28], [1.57, 8.16, 3.76], [0.36, 0.53, 10.02], [6.39, 8.81, 3.59], [8.78, 7.2, 2.79], [9.97, 3.43, 10.45], [5.93, 9.86, 0.91], [7.24, 2.68, 7.21], [9.96, 6.86, 8.37], [7.67, 4.99, 8.88], [3.83, 9.05, 7.47], [5.28, 2.24, 1.2], [0.89, 9.4, 7.27], [0.18, 8.44, 1.05], [7.96, 7.57, 10.43]]}}, "density": {"method": "The volume that VASP's r²SCAN+rVV10 gave after the learned potential's quench.", "known_error": "It was 4% from the measured density (root mean square) in 45 oxide glasses and dense films.", "g_per_cm3": 2.58}, "thermal_conductivity": {"method": "Calculated by the harmonic theory of Allen and Feldman, in r²SCAN+rVV10 without spin, by our plane-wave PAW DFT code. That relaxed the cell's atoms again at its volume, to 0.003 eV/Å, and found its force constants by perturbation theory, at 500 eV and Γ. They were interpolated to 4×4×4 wavevectors, with the long-ranged forces of the Born charges. A mode's diffusivity sums its couplings to the others by the heat flux, and we gave that sum's delta function a Gaussian's standard deviation of 1.9 meV, which is four spacings of the lower half of the modes. The modes have Bose–Einstein statistics, and the structure is frozen at every temperature. Anharmonicity, the long free paths of sound waves, any electrons' heat and a film's interfaces are left out.", "known_error": "It usually reads low, and it failed its check on films. For about 55 bulk oxide glasses at room temperature, it gave a median 0.8 of the measured value, and 0.65 to 1.1 for eight in ten. About a quarter of those were measured as diffusivities, which we multiplied by our own heat capacities. For 19 oxide and nitride films the median was 0.8 too, but that range was 0.5 to 1.6, and it predicted the changes between one laboratory's films no better than assuming none. In–Zn and In–Ga–Zn oxides read 0.45 to 0.75, and no oxide of Hf or Zr could be checked. Other temperatures are nearly unchecked, and the cold values can be much lower still, as Si₃N₄'s was at 100 K.", "at_300_k_w_per_m_k": 1.07, "along_x_y_and_z_at_300_k_w_per_m_k": [1.08, 1.06, 1.07], "by_temperature_w_per_m_k": {"100 K": 0.429, "150 K": 0.66, "200 K": 0.837, "250 K": 0.969, "300 K": 1.07, "400 K": 1.21, "500 K": 1.3, "600 K": 1.36}}, "dielectric_response": {"method": "Perturbation theory in r²SCAN+rVV10 by our DFT code, on a shifted 2×2×2 mesh, with the ions' part from the harmonic modes at Γ. One soft mode can dominate that part in a cell.", "known_error": "These weren't themselves checked against measurements. In 356 oxide cells both constants were a median 2% above those of a method in VASP, whose static constant erred by about 25% against measured oxides. That one was 1.6 to 1.8 times too high for five of nine films with much La or Zr, and only 0.4 to 0.6 of the four highest measured constants, those of Nb₂O₅, SrTa₂O₆, LaLuO₃ and a bismuth borate.", "electronic_dielectric_constant": 3.13, "static_dielectric_constant": 6.34, "mean_born_charges_e": {"B": 2.14, "N": -2.16, "O": -1.83, "Si": 3.29}}, "run_times": ["r²SCAN+rVV10 relaxation, perturbation theory with a field and Allen–Feldman sums in our DFT code (99 atoms): 300 s on 16 vCPUs (AMD EPYC)."]}